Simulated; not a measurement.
{"formula": "Rh4Zn3Sn", "space_group": "P4/mmm", "property": "Mössbauer parameters", "of": {"nucleus": "119Sn"}, "method": {"name": "r²SCAN", "program": "dft", "known_error": "In our tests its isomer shifts missed 27 measured ones by 0.12 mm/s on average, and its splittings were typically a quarter off, and too large for tin(II)."}, "notes": ["The parameters are for atoms at rest. Velocities are for the γ ray of 23.87 keV. The splitting has the sign of eQVzz, for the excited level's tabulated quadrupole moment Q of −132 mb (Stone, IAEA, INDC(NDS)-0833, 2021).", "The isomer shift is against CaSnO₃ or SnO₂, from the density at the nucleus by a straight line that is fitted to the measured shifts of 27 sites. How well it ranks similar crystals hasn't been tested.", "Spin–orbit coupling is left out, which can move the gradients at and beside Sn. In our tests it moved some heavy elements' by next to nothing, and Bi's in Bi₂Se₃ by over half."], "values": {"sites": {"Sn": {"isomer_shift_mm_per_s": 1.26, "quadrupole_splitting_mm_per_s": -0.08, "Vzz_1e21_V_per_m2": 0.94, "asymmetry": 0, "Vzz_axis": "along c"}}}, "structure": {"cell": {"a": 4.308, "c": 6.068}, "sites": [["Rh", "4i", 0, 0.5, 0.244], ["Zn", "1a", 0, 0, 0], ["Zn", "1b", 0, 0, 0.5], ["Zn", "1c", 0.5, 0.5, 0], ["Sn", "1d", 0.5, 0.5, 0.5]], "relaxed_in": "r²SCAN", "starting_structure": "a calculated one from the Open Quantum Materials Database"}, "ground_state": {"method": "r²SCAN", "program": "dft", "energy_above_hull_meV_per_atom": 0, "magnetic_order": "none"}, "notes_on_the_results": {"notes": ["By Löwdin's projections, Sn's valence shell holds 1.34 s and 2.93 p electrons, of which the p orbital along the axis of Vzz holds 0.96 electrons, and the two across it 0.99 each on average. These counts move charge from anions to cations, so they compare only between sites with like neighbours, and to about 0.03 electron. In our tests an imbalance of under 0.2 electron followed the gradient poorly. In a few test crystals an s electron was worth about +3.6 mm/s of shift, and a p electron −0.4."]}, "run_times": {"this_property": ["r²SCAN single point with electric field gradients (8 atoms, 3,528 k-points): 15 s on 16 vCPUs (AMD EPYC).", "r²SCAN single point with electric field gradients (8 atoms, 1,694 k-points): 21 s on 4 vCPUs (AMD EPYC).", "r²SCAN single point (8 atoms, 768 k-points): 22 s on 4 vCPUs (AMD EPYC).", "Together these used 6.9 vCPU-minutes."]}}